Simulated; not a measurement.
{"step": "CpH* → (Cp)* + H*", "abbreviations": {"CpH": "cyclopentadiene, C5H6", "Cp": "cyclopentadienyl, C5H5"}, "face": "RhAl(110)", "about": "Part of a network of reactions for the thermal atomic layer deposition of RhAl on itself. The slab was cut from the crystal at rev-vdW-DF2's lattice (a = 2.990 Å), and is 6.4 Å thick, with its lowest 50% of atoms held and Al and Rh outermost. In rev-vdW-DF2 it had the lowest surface energy of 8 endings of 5 low-index faces that aren't polar, each in its smallest cell, at chemical potentials midway between those of the film's equilibria with its two neighbouring solids. In rev-vdW-DF2's tests of this slab with Cl, CO and an adatom, a finer k-mesh than the energies' moved an energy of adsorption by up to 0.04 eV (2.3%), a wider cell (where the site was the same) by 0.009 eV (0.5%), and more held layers by 0.06 eV (3.7%), where the percentages are of those energies' mean size.", "method": "Plane-wave PAW DFT in our DFT code. rev-vdW-DF2 made the structures and vibrations, from starts that learned potentials proposed, and r²SCAN+rVV10, optB88-vdW and RPBE are single points on those structures. optB88-vdW is close kin to rev-vdW-DF2, so their agreement shows little, and RPBE has no dispersion, so it binds large fragments too weakly. A star marks what is adsorbed. Each fragment is alone in its cell on a clean face, where a film that grows is crowded and rough. Energies are electronic, with no zero-point energy unless they say so. The slab is Al32Rh32, with its lowest 32 atoms held, in a cell of 1.01 nm² by 22.5 Å, with a dipole correction. Its k-mesh is 2×2 shifted for structures and 3×3 for energies, which are extrapolated from a Gaussian smearing of 0.2 eV. Each energy had a search for lower electronic states. rev-vdW-DF2's also tested for a magnet, and the other methods have spin only where it found one. Wavenumbers are with the slab held still, so by the reduced mass the stretch of a bond to one of its atoms is too low, by up to about half where that atom is much the lighter. Reactants and products are each at their lowest found, and apart, from runs that aren't among those timed here. Free molecules and solids were relaxed in rev-vdW-DF2 too, in cells and meshes of their own, and each method has one cutoff for them and the slab. Atoms count as bonded within 1.22 times the sum of their covalent radii plus 0.1 Å, and hollows of different stacking aren't told apart.", "search": "The learned potential PET-MAD began 18 scans and 40 guesses with the bonds half made, and refined the lowest, which it also tried at 24 other places. Another learned potential climbed from 32 copies of the lowest tops. DFT tried 3 of the lowest paths, and a lower one may exist. Moves between sites and conformers are taken to be faster than the step. One calculator jumped between all these structures, which is the likely cause of any warning on its trajectory's energy.", "known_errors": ["Against 15 barriers of small molecules on Ru, Rh, Ir and NiAl, derived from measurements (three are those of functionals that match molecular beams, one of them RPBE), the mean absolute error was 0.41 eV (46% of the mean size) in rev-vdW-DF2, 0.50 (55%) in r²SCAN+rVV10, 0.35 (39%) in optB88-vdW and 0.16 (18%) in RPBE. On average rev-vdW-DF2 put the 7 from the gas 0.56 eV (77%) too low, the 5 splittings on the surface 0.29 eV (31%) too low and the 3 recombinations 0.28 eV (22%) too high. In rev-vdW-DF2, 29 differences between them of over 0.2 eV (0.87 on average) were 58% off, and 86% had the right sign. So rev-vdW-DF2 missed our pass mark (0.2 eV and 25%, with differences under 50% off and 85% right in sign). RPBE met it. Trends between faces are barely tested. No measured case had a halogen, a precursor or a large ligand, or was on Mo or a silicide.", "A random 162 steps were searched again on PET-MAD alone, about three times as hard and from another seed. In rev-vdW-DF2 its top was over 0.1 eV lower (about 14% of a typical barrier) in 24, and that much higher in 11. Only 10 of the lower ones were converged saddles that lead to the products, and those were at most 0.5 eV lower.", "As a test of the program alone, VASP made r²SCAN+rVV10 single points on the same structures for 1099 steps of smaller fragments without spin. Its barriers differed from our DFT code's by a mean 0.004 eV (0.6% of their mean size), and by at most 0.03."], "outcome": "The top is a saddle that was converged on DFT's forces, with a negative curvature along its mode. DFT relaxations from its two sides gave the structures before and after it. Those could stop at 0.05 eV/Å, so either may be a shelf and no true minimum.", "top_above_the_reactants_eV": {"rev-vdW-DF2": 0.92, "r²SCAN+rVV10": 0.95, "optB88-vdW": 0.97, "RPBE": 1.01, "range": "0.09 eV, 9% of their mean size (0.05 eV without RPBE)"}, "top_above_the_free_molecule_eV": {"rev-vdW-DF2": -0.75, "r²SCAN+rVV10": -0.98, "optB88-vdW": -0.54, "RPBE": 0.59, "range": "1.57 eV, 220% of their mean size (0.44 eV without RPBE)", "signs": "differ, but only by RPBE's"}, "reaction_energy_eV": {"rev-vdW-DF2": 0.06, "r²SCAN+rVV10": 0.06, "optB88-vdW": 0.05, "RPBE": 0.08, "range": "0.03 eV, of values near zero (0.01 eV without RPBE)", "signs": "agree"}, "rates": {"about": "By transition-state theory, at kT/h over the highest in free energy of the top and the two sides, with no tunnelling, diffusion or count of equivalent paths. Where two fragments meet, a constant is per site, and is to be multiplied by both coverages. The adsorbate's atoms vibrate harmonically on a rigid slab, with imaginary modes and those under 50 cm⁻¹ raised to that, which understates the entropy of what is loosely bound.", "°C": [200, 300, 400], "forward": {"rev-vdW-DF2_zero_point_change_to_the_top_eV": -0.18, "rev-vdW-DF2_prefactor_over_the_top_at_300_°C_per_s": "1.1e+13", "log10_rate_constant_per_s": {"rev-vdW-DF2": [5.1, 6.5, 7.6], "r²SCAN+rVV10": [4.7, 6.3, 7.3], "optB88-vdW": [4.6, 6.1, 7.2], "RPBE": [4.1, 5.8, 6.9], "range": [1.0, 0.7, 0.7], "range_without_RPBE": [0.5, 0.4, 0.4]}}, "backward": {"rev-vdW-DF2_zero_point_change_to_the_top_eV": -0.02, "rev-vdW-DF2_prefactor_over_the_top_at_300_°C_per_s": "1.9e+12", "log10_rate_constant_per_s": {"rev-vdW-DF2": [3.2, 4.8, 5.9], "r²SCAN+rVV10": [2.9, 4.6, 5.7], "optB88-vdW": [2.6, 4.3, 5.5], "RPBE": [2.5, 4.2, 5.4], "range": [0.7, 0.6, 0.5], "range_without_RPBE": [0.6, 0.5, 0.4]}}, "from_the_gas": {"about": "Of an ideal gas that is trapped at every collision, and then either leaves or takes this step, on 15 sites a nm².", "collisions_per_site_and_s_at_10_Pa": [9900.0, 9000.0, 8300.0], "log10_chance_per_collision": {"rev-vdW-DF2": [0.0, 0.0, 0.0], "r²SCAN+rVV10": [0.0, 0.0, 0.0], "optB88-vdW": [0.0, -0.1, -0.3], "RPBE": [-10.2, -9.2, -8.4], "range": [10.2, 9.2, 8.4], "range_without_RPBE": [0.0, 0.1, 0.3]}}}, "in_rev-vdW-DF2": {"apart": {"CpH*": "C to 1 Rh (×4)", "(Cp)*": "C to 1 Rh (×3)", "H*": "H to 1 Al and 2 Rh"}, "along_the_path": {"before": {"eV_against_the_top_on_the_structures_mesh": -0.9, "parting_C7–H9_Å": 1.11, "bonded": "C to 1 Rh (×4)"}, "top": {"eV_against_the_top_on_the_structures_mesh": 0.0, "parting_C7–H9_Å": 1.58, "bonded": "C to 1 Rh (×4); C to 1 Al; H to 1 Al and 1 Rh"}, "after": {"eV_against_the_top_on_the_structures_mesh": -0.85, "parting_C7–H9_Å": 3.07, "bonded": "C to 1 Rh (×4); C to 1 Al; H to 1 Al and 1 Rh"}}, "at_the_top": {"bonds_to_the_slab_Å": {"C1–Rh(s)": [2.26], "C3–Rh(s)": [2.23], "C5–Rh(s)": [2.4], "C7–Al(s)": [2.37], "H9–Al(s)": [1.81], "H9–Rh(s)": [1.97], "C10–Rh(s)": [2.28]}, "own_bonds_Å": {"C1–C3": 1.48, "C3–C5": 1.44, "C5–C7": 1.49, "C1–C10": 1.43, "C7–C10": 1.48}, "bader_charge_e": -0.66, "bader_charges_e": {"C1": -0.13, "C3": -0.11, "C5": -0.16, "C7": -0.2, "C10": -0.12}, "work_function_eV": {"clean": 5.05, "with_it": 4.2}, "d_band_centre_of_the_bonded_atoms_when_clean_eV": -1.61, "largest_move_of_a_slab_atom_Å": 0.19, "wavenumbers_cm-1": "1195i 113 133 141 210 295 336 565 572 741 743 752 778 799 856 888 918 927 947 966 1028 1037 1210 1226 1281 1326 1355 1404 3032 3077 3089 3095 3110", "structure_Å": "C1 0.00 0.00 2.03; H2 -0.47 0.90 2.42; C3 -0.69 -1.31 2.05; H4 -1.67 -1.43 2.52; C5 0.32 -2.33 2.08; H6 0.13 -3.33 2.47; C7 1.66 -1.69 2.21; H8 2.29 -2.06 3.03; H9 2.89 -2.02 1.27; C10 1.41 -0.24 2.08; H11 2.11 0.50 2.48; Rh(s) 0.82 0.30 -0.06; Rh(s) -0.81 -2.12 -0.02; Al(s) 1.72 -2.22 -0.10; Rh(s) 4.26 -2.18 -0.15"}}, "notes": ["No barrier was sought between the gas and its adsorbed state."], "run_times": ["a search for a fragment's poses with the learned potential PET-MAD (75 atoms): 215 s on 16 vCPUs (Intel Xeon).", "a search for a step's saddles with the learned potential PET-MAD (75 atoms): 630 s on 16 vCPUs (Intel Xeon).", "rev-vdW-DF2 search for a saddle and its ends in our DFT code, with the learned potential PET-MAD choosing the steps (75 atoms): 899 s on 16 vCPUs (Intel Xeon).", "rev-vdW-DF2 relaxation of a slab in our DFT code (64 atoms): 21 s on 16 vCPUs (AMD EPYC).", "rev-vdW-DF2 single point on a slab in our DFT code, with a search for lower electronic states, 3 runs (64 to 75 atoms): 12 to 139 s each on 16 vCPUs (AMD EPYC).", "r²SCAN+rVV10 single point on a slab in our DFT code, with a search for lower electronic states, 2 runs (64 to 75 atoms): 55 to 170 s each on 16 vCPUs (AMD EPYC, Intel Xeon).", "optB88-vdW single point on a slab in our DFT code, with a search for lower electronic states, 2 runs (64 to 75 atoms): 19 to 39 s each on 16 vCPUs (AMD EPYC, Intel Xeon).", "RPBE single point on a slab in our DFT code, with a search for lower electronic states, 2 runs (64 to 75 atoms): 16 to 22 s each on 16 vCPUs (AMD EPYC).", "searches for saddles and their ends with a learned potential, and not DFT (75 atoms): 14 s on one shared H100.", "rev-vdW-DF2 force constants of an adsorbate by finite differences in our DFT code, 2 runs (75 atoms): 247 to 331 s each on 16 vCPUs (AMD EPYC)."]}